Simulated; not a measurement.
{"formula": "Ag3VO4", "space_group": "C2/c", "property": "the gap in a hybrid whose share of exact exchange follows the crystal's screening", "method": {"name": "a dielectric-dependent hybrid, starting from the crystal as relaxed in r²SCAN", "program": "dft", "run_in": "DD-r²SCANH with spin–orbit coupling", "in_general": "DD-r²SCANH is r²SCAN with a share 1/ε∞ of exact exchange at every range. Elements beyond Ni bring spin–orbit coupling, except beside some lanthanides. Zero-point motion, narrowing wide gaps by up to 1 eV, is omitted. Allowing for both, over 39 solids (Riemelmoser et al., 2026, Nat. Commun. 17, 8323) its mean error was 0.1 eV for gaps under 4.5 eV and 0.4 above. HSE06 rivals it only below 2 eV. The DFT code gives the permittivity and the levels, and our own scripts find the band edges among them.", "caveats": ["This hybrid has no fitted number, but its authors chose r²SCAN as its base by agreement with measured band gaps, and this crystal may have been among those compared."]}, "notes": ["The DFT code calculated the crystal as relaxed in r²SCAN, with no atom moved, in the dielectric-dependent hybrid DD-r²SCANH, which here is r²SCAN with 17.5% exact exchange at every range."], "values": {"band_gap_by_DD-r²SCANH_in_eV": 2.42, "excess_of_the_least_direct_gap_over_the_band_gap_by_DD-r²SCANH_in_eV": 0.39, "electronic_permittivity_by_r²SCAN": 5.7}, "structure": {"cell": {"a": 10.083, "b": 4.986, "c": 10.202, "beta": 115.64}, "sites": [["Ag", "4a", 0, 0, 0], ["Ag", "8f", 0.2378, 0.4528, 0.0945], ["V", "4e", 0, 0.5358, 0.25], ["O", "8f", 0.0931, 0.3329, 0.3979], ["O", "8f", 0.1207, 0.2653, 0.7127]], "relaxed_in": "r²SCAN", "starting_structure": "a measured one from the Crystallography Open Database"}, "notes_on_the_results": {"notes": ["That share is the inverse of the electronic permittivity, which by perturbation theory in r²SCAN is 5.70, the mean of the principal values 5.47, 5.50 and 6.15.", "Band gap in DD-r²SCANH, with spin–orbit coupling: 2.42 eV, indirect, from a point near k = (0, 0.59, 0) to Γ. The least direct gap is 2.81 eV, at a point near k = (0, 0.3, 0). Without the coupling the band gap is 2.43 eV. The change that the coupling makes was found on a coarser k-mesh. Here k is in the reciprocal axes of the conventional cell."]}, "run_times": {"this_calculation": ["r²SCAN DFPT permittivity and Born charges with their ground state (16 atoms, 120 k-points, further k-points of its own for the field's response): 88 s on 16 vCPUs (Intel Xeon).", "r²SCAN-based global hybrid single point with band energies, 2 runs (16 atoms): 90 s (30 k-points, bands at 7 k-points) and 2.7 min (64 k-points, bands at 6 k-points) on 16 vCPUs (Intel Xeon).", "r²SCAN+SOC single point with band energies (16 atoms, 30 k-points, with a search for the band edges over many further k-points): 33 s on 16 vCPUs (Intel Xeon).", "r²SCAN-based global hybrid+SOC single point with band energies (16 atoms, 30 k-points, bands at 3 k-points): 7.6 min on 32 vCPUs (AMD EPYC).", "Together these used 5.7 vCPU-hours."]}}